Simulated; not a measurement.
{"formula": "LaMoO4Br", "space_group": "Pc", "property": "spin–orbit splittings at the band edges", "method": {"name": "r²SCAN with spin–orbit coupling", "program": "dft", "known_error": "In our tests on 11 semiconductors with no atom heavier than tellurium, r²SCAN's split-off energies were typically 5% under the measured ones (in Carrier and Wei, arXiv:cond-mat/0403409), while its gaps are usually too narrow, and its spin splittings have had only one test against measurement (Sakano et al., arXiv:1205.3005)."}, "notes": ["The bands, and so the gap, were made self-consistent with spin–orbit coupling, with no atom moved.", "Coordinates of k are in the reciprocal axes of the conventional cell.", "The remaining notes are on the crystal's structure and ground state.", "The gap in r²SCAN is typically 20 to 30% too narrow, by our tests."], "structure": {"cell": {"a": 9.854, "b": 5.863, "c": 8.11, "beta": 90.06}, "sites": [["La", "2a", 0, 0.0457, 0], ["La", "2a", 0.4366, 0.4533, 0.2489], ["Mo", "2a", 0.5788, 0.0029, 0.0353], ["Mo", "2a", 0.8578, 0.4933, 0.7851], ["O", "2a", 0.4915, 0.2673, 0.52], ["O", "2a", 0.4952, 0.261, 0.9701], ["O", "2a", 0.5677, 0.0612, 0.2484], ["O", "2a", 0.6839, 0.491, 0.7425], ["O", "2a", 0.7527, 0.0147, 0.4951], ["O", "2a", 0.8683, 0.4372, 0.9985], ["O", "2a", 0.9411, 0.2327, 0.2703], ["O", "2a", 0.9456, 0.239, 0.7211], ["Br", "2a", 0.1903, 0.4985, 0.9974], ["Br", "2a", 0.2462, 0.0009, 0.2475]], "relaxed_in": "r²SCAN", "starting_structure": "a calculated one from the Materials Project"}, "values": {"r²SCAN_gap_without_the_coupling_eV": 2.35, "r²SCAN_gap_with_the_coupling_eV": 2.27, "valence_top_at": "Γ", "conduction_bottom_at": "near k = (0.42, 0.08, 0)", "valence_spin_splitting_meV": 0, "valence_spin_splitting_coefficient_α_eV_Å": "under 0.05", "conduction_spin_splitting_meV": 20, "conduction_spin_splitting_coefficient_α_eV_Å": 0.12}, "ground_state": {"method": "r²SCAN", "program": "dft", "energy_above_hull_meV_per_atom": 0, "magnetic_order": "none"}, "notes_on_the_results": {"notes": ["Without the coupling, neither edge is a threefold level that lies clear of the other bands, so no split-off energy is given.", "Spins at the valence edge: the band's two branches lie within 1 meV of each other. Near Γ they have no splitting that is linear in k, or one with a coefficient under 0.05 eV Å. The fit gives about 0.020, which is too small to be resolved here.", "Spins at the conduction edge: the band's two branches lie 20 meV apart. The edge lies 0.104 Å⁻¹ from the zone-boundary point k = (0.5, 0, 0), where time reversal makes them meet, and 7.0 meV lower than the band there. Near that point they part by 2αk, with a linear coefficient α of 0.12 eV Å along [0 1 0] and next to nothing across it. The spins keep mostly to one axis, roughly along [1 0 0]. Their component along it makes up 100% of their squared length, with each direction of k weighted by its splitting squared. Rashba's pattern makes up 52% of the spins' squared length, with the same weights."]}, "run_times": {"this_property": ["r²SCAN+SOC single point with band energies (28 atoms, 24 k-points, with a search for the band edges over many further k-points): 2.4 min on 16 vCPUs (AMD EPYC)."]}}